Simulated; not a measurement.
{"formula": "BaLa2PtO5", "space_group": "P4/mbm", "property": "point defect", "of": {"defect": "La vacancy"}, "method": {"name": "HSE06 supercell at one k-point, with the atoms held where r²SCAN left them after a search in PBEsol, and corrected for its size", "program": "VASP 6.6.1, with our DFT code for the band gap and the permittivities, and pydefect 0.10.1 for the correction", "known_error": "This sort of defect wasn't checked systematically, but donors' levels deeper than 0.1 eV were 0.3 eV from measured ones on average, and anion vacancies' 0.5 eV; it binds localised holes less deeply than our study in r²SCAN, by up to 2 eV in the widest gaps."}, "notes": ["Charges from +1 to −3 were calculated, in a supercell of 72 atoms whose images lie 11.4 Å apart. There, at one mean-value k-point, away from Γ, VASP relaxed 33 defect structures with PBEsol, and then, with r²SCAN, the best at each charge that the defect held. A relaxation stops, often at its first step in the second functional, once it is predicted to gain under 4 meV more in the first or 8 meV in the second, and that gain is counted. One that runs out of steps may have up to 50 meV left. The size correction (after Kumagai and Oba) uses a static permittivity of 27 to 31 by axis.", "In such a compound of Pt, HSE06's gap may be too wide as well as too narrow, and the levels' depths err with it.", "The remaining notes are on the crystal's structure and ground state.", "In our tests on compounds of Rh, Ir, Pd, Pt or Au with oxygen or a halogen, the gap in r²SCAN was typically 30 to 50% narrower than HSE06's, which may itself be too wide.", "With spin–orbit coupling a gap in r²SCAN is usually too narrow, so it needn't be nearer the real one than the gap without."], "caution": "Some of these results are doubtful; see the notes after them.", "structure": {"cell": {"a": 6.908, "c": 5.945}, "sites": [["Ba", "2a", 0, 0, 0], ["La", "4h", 0.1753, 0.6753, 0.5], ["Pt", "2d", 0, 0.5, 0], ["O", "2b", 0, 0, 0.5], ["O", "8k", 0.3586, 0.8586, 0.2464]], "relaxed_in": "r²SCAN", "starting_structure": "a measured one from the Crystallography Open Database"}, "values": {"host_band_gap_eV": 3.67, "stable_charges": null, "transition_levels": [{"charges": "0/-1", "above_valence_band_eV": null, "below_conduction_band_eV": null}, {"charges": "-1/-2", "above_valence_band_eV": null, "below_conduction_band_eV": null}, {"charges": "-2/-3", "above_valence_band_eV": 0.67, "below_conduction_band_eV": 3.0}]}, "ground_state": {"method": "r²SCAN", "program": "our DFT code", "energy_above_hull_meV_per_atom": 0, "magnetic_order": "none"}, "notes_on_the_results": {"notes": ["VASP then ran HSE06 on three of the defect's structures and on the perfect cell, with the atoms held. Those are the states that were stable in r²SCAN or might become so, and the hybrid hasn't tested any other charge. The valence-band top is the perfect cell's highest level, moved by r²SCAN's step from its k-point to the true top, and the gap of 3.7 eV is HSE06's by our DFT code. These values leave out spin–orbit coupling, which narrows the ground state's gap by 0.14 eV.", "As the Fermi level rises through the gap, the defect's charge seems to go from 0 to −1, then −2, then −3. (0/−1) isn't settled: at a charge of 0, a further hole may well be held like the one before it, but this method can't show by how much. (−1/−2) isn't settled: at a charge of −1, a further hole may well be held like the one before it, but this method can't show by how much. (−2/−3) lies 0.67 eV above the valence-band top and 3.00 eV below the conduction-band bottom. It isn't known whether the defect can turn positive.", "Counting from the valence-band top, the study from r²SCAN's energies, in the same gap, has (0/−1) not settled; (−1/−2) not settled; (−2/−3) at 0.83 eV. That study's energy at a charge of −2 isn't plain r²SCAN's, whose self-interaction tends to spread a carrier. The trapped hole's energy is taken from its orbital, as calculated in the same structure without that carrier. Not all of that study's levels are settled.", "At a charge of −3, its 8 nearest O (at first 2.34 to 2.67 Å away) move about 0.2 Å outwards. At a charge of −2, with one unpaired electron and 59% of the atoms' spin on one Pt, its 8 nearest O (at first 2.34 to 2.67 Å away) move about 0.2 Å outwards.", "With self-interaction taken out, the study in r²SCAN traps a hole 0.83 eV from the valence-band top, at a charge of −2. Methods can differ by half an eV or more on such a carrier, even on one structure.", "At a charge of +1 at least one starting structure didn't settle, or rearranged the whole cell, and is left out. At a charge of −1 or above, the vacancy's holes can bond the anions around it in many ways. So further starting structures brought those anions together, or moved one towards the empty site. The most promising new structures, if any, were also relaxed in r²SCAN, and count where it finds them clearly lower. A still lower one isn't ruled out. Much of the conduction-band bottom lies on La, whose 4f levels r²SCAN misplaces, so the defect's levels are less sure than usual."]}, "run_times": {"this_property": ["Our DFT code, r²SCAN single point (18 atoms, 36 k-points): 10 s on 4 vCPUs (AMD EPYC).", "Our DFT code, HSE06 single point with band energies (18 atoms, 36 k-points, bands at 4 k-points): 2.1 min on 16 vCPUs (AMD EPYC).", "Our DFT code, r²SCAN single point with band energies (18 atoms, 5×5×5 k-mesh, bands at 4 k-points): 15 s on 4 vCPUs (AMD EPYC).", "Our DFT code, r²SCAN DFPT Γ-point phonons, permittivity and Born charges with their ground state (18 atoms, 36 k-points, further k-points of its own for the field's response): 43 s on 16 vCPUs (AMD EPYC).", "pydefect, finite-size charge corrections, 45 runs: 2 to 4 s each on 4 vCPUs, summing to 1.9 min.", "Its runs, timed or not, include those on the perfect crystal, and the semilocal search for the defect's structures."]}}